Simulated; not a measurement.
{"formula": "CdZnTe2", "space_group": "Cm", "property": "point defect", "of": {"defect": "Cd on Zn's site", "site": ["Zn", "2a", 0.7496, 0, 0.4172]}, "method": {"name": "r²SCAN+rVV10 supercell at one k-point, searched from several starting structures in PBEsol, corrected for its size, and set against HSE06's band edges", "program": "VASP 6.6.1, with our DFT code for the band edges and the permittivity, and pydefect 0.10.1 for the correction"}, "notes": ["Charges from +2 to −2 were calculated, in a supercell of 48 atoms whose images lie 10.6 Å apart. There, at one mean-value k-point, away from Γ, VASP relaxed 18 defect structures with PBEsol, and then, with r²SCAN+rVV10, the best at each charge that the defect held. A relaxation stops, often at its first step in the second functional, once it is predicted to gain under 4 meV more in the first or 8 meV in the second, and that gain is counted. One that runs out of steps may have up to 50 meV left. The size correction (after Kumagai and Oba) uses a static permittivity of 10.0 to 10.6 by axis. Of two sites it is on the one that is lowest at a charge of 0, by 0.00 eV in PBEsol. Its other charges were started only there, and on another site its levels may differ.", "The remaining notes are on the crystal's structure and ground state.", "The gap in r²SCAN+rVV10 is typically 20 to 30% too narrow, by our tests.", "With spin–orbit coupling a gap in r²SCAN+rVV10 is usually too narrow, so it needn't be nearer the real one than the gap without."], "caution": "Some of these results are doubtful; see the notes after them.", "structure": {"cell": {"a": 16.469, "b": 4.433, "c": 7.714, "beta": 117.39}, "sites": [["Cd", "2a", 0, 0, 0], ["Cd", "2a", 0.2414, 0, 0.9093], ["Zn", "2a", 0.4921, 0, 0.4873], ["Zn", "2a", 0.7496, 0, 0.4172], ["Te", "2a", 0.0501, 0, 0.6985], ["Te", "2a", 0.3097, 0, 0.3185], ["Te", "2a", 0.5676, 0, 0.248], ["Te", "2a", 0.8088, 0, 0.7966]], "relaxed_in": "r²SCAN+rVV10", "starting_structure": "a calculated one from the Alexandria database"}, "values": {"host_band_gap_eV": 1.84, "stable_charges": [0], "transition_levels": [], "formation_energy_with_fermi_level_at_valence_band_top_eV": {"+2": 0.78, "+1": 0.27, "0": -0.04, "-1": 2.72}, "formation_energy_with_fermi_level_in_mid_gap_eV": -0.04, "growth_for_these_energies": {"favours_the_defect": "most", "chemical_potentials_from_elements_at_0_K_eV": {"Cd": 0.0, "Zn": -0.04}, "in_equilibrium_with": ["the phases into which the crystal would decompose, in its place", "solid CdTe from the Materials Project", "solid ZnTe from the Materials Project"]}}, "ground_state": {"method": "r²SCAN+rVV10", "program": "our DFT code", "energy_above_hull_meV_per_atom": 19, "magnetic_order": "none"}, "notes_on_the_results": {"notes": ["Aligned by the mean electrostatic potential, HSE06's valence-band top lies 0.23 eV below r²SCAN+rVV10's, and its conduction-band bottom 0.21 eV above r²SCAN+rVV10's, whose gap is 1.40 eV with the supercell's settings. These values leave out spin–orbit coupling, which narrows the ground state's gap by 0.25 eV. Unless it is said below, a deep level stays put while those edges move, so its depth changes by that edge's shift.", "The defect is neutral at every Fermi level, with no level in the gap. No positive state was found to be stable in the gap (though the crossing (+1/0) lies only 0.31 eV inside the valence band).", "At a charge of 0, it has 4 Te at 2.78 to 2.82 Å, where Zn had 4 Te at 2.63 to 2.68 Å.", "These energies put the crystal 19 meV per atom above its competing phases of other formulas, which is within the functional's error, so it is taken as level with them, which narrows the chemical potentials' range or fixes them.", "With the Fermi level at the valence-band top, the formation energy is 4.87 eV at a charge of −2. By these runs that charge is never stable, and in a larger cell the defect may not keep it.", "When neutral it costs about nothing, so it mixes freely with the host.", "At a charge of +2 and +1, where it isn't stable, the last carriers may be the band's own, which only so small a cell holds near the defect. An electron that might trap itself beside it wasn't sought. Only the nearest neighbours are listed, so longer bonds may be left out.", "The remaining notes are on the crystal's structure and ground state.", "Another structure of this formula, one from the Materials Project in space group I-42d, lies 15 meV per atom below the crystal."], "on_the_method": {"known_error": "This sort of defect wasn't checked systematically, but donors' levels deeper than 0.1 eV were 0.4 eV from measured ones on average, and anion vacancies' 0.6 eV; formation energies were 0.5 eV off for Schottky and Frenkel pairs, nearly all in halides, and a like calculation of neutral oxygen vacancies was 0.8 eV off."}}, "run_times": {"this_property": ["Our DFT code, r²SCAN single point, 2 runs (8 atoms): 11 s (45 k-points) and 26 s (160 k-points) on 4 vCPUs (AMD EPYC).", "Our DFT code, r²SCAN single point with band energies, 2 runs (8 atoms, 45 k-points): 12 s (bands at 5 k-points) and 32 s (bands at 92 k-points) on 4 vCPUs (AMD EPYC).", "Our DFT code, HSE06 single point (8 atoms, 72 k-points): 2.5 min on 16 vCPUs (AMD EPYC).", "Our DFT code, r²SCAN single point with band energies (8 atoms, 80 k-points, bands at 4 k-points): 19 s on 4 vCPUs (AMD EPYC).", "Our DFT code, r²SCAN DFPT Γ-point phonons, permittivity and Born charges with their ground state (8 atoms, 96 k-points, 450-point k-mesh for the density and further k-points of its own for the field's response): 2.1 min on 16 vCPUs (AMD EPYC).", "pydefect, finite-size charge corrections, 17 runs: 2 to 3 s each on 4 vCPUs, summing to 44 s.", "Its runs, timed or not, include those on the perfect crystal, and any on an element, but not those behind its hull of competing phases."]}}